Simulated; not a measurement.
{"formula": "K2PbP4O12", "space_group": "I-4", "property": "second-order optical susceptibility", "method": {"name": "r²SCAN perturbation theory to third order, for the electrons at low frequency with the ions held", "program": "The DFT code, with our own scripts for the figures over directions", "known_error": "In our tests on 17 crystals with gaps over 1.5 eV in r²SCAN, a main entry was typically 15% from the one measured with infrared light and at worst 3 times it, in NaNO₂, and small entries were far rougher."}, "notes": ["The response has local fields but no excitons, and keeps r²SCAN's own gap, which is about 6.0 eV on its k-mesh, though a mesh can miss the band edges.", "d is half of χ⁽²⁾, in Voigt's notation with x, y and z along a, b and c. Symmetry, and Kleinman's at low frequency, gives the entries that aren't listed, and all change sign in the inverted crystal.", "A powder's d is Kurtz and Perry's root mean square over orientations, which ignores phase matching. The largest d is a size, without its sign.", "Miller's ratio is the powder's d over the cube of the mean linear susceptibility.", "The tests that give the known error had no compound of Pb.", "The values leave out spin–orbit coupling.", "The remaining notes are on the crystal's structure and ground state.", "The gap in r²SCAN is typically 20 to 30% too narrow, by our tests.", "With spin–orbit coupling a gap in r²SCAN is usually too narrow, so it needn't be nearer the real one than the gap without."], "caution": "The crystal's structure or ground state is in some doubt; see the notes after the results.", "values": {"powder_d_pm_per_V": 0.19, "largest_d_with_pump_and_harmonic_polarised_alike_pm_per_V": 0.26, "light_polarised_for_that_d": "at θ = 55° from z and φ = 39° from x", "d_pm_per_V": {"d14": -0.22, "d31": -0.05}, "refractive_indices_for_light_polarised": {"across c": 1.613, "along c": 1.619}, "miller_ratio_pm_per_V": 0.046}, "structure": {"cell": {"a": 7.423, "c": 10.276}, "sites": [["K", "4e", 0, 0, 0.1729], ["Pb", "2c", 0, 0.5, 0.25], ["P", "8g", 0.1577, 0.2214, 0.5351], ["O", "8g", 0.0557, 0.8019, 0.562], ["O", "8g", 0.1105, 0.6959, 0.0381], ["O", "8g", 0.1919, 0.7578, 0.3348]], "relaxed_in": "r²SCAN", "starting_structure": "a calculated one from the Materials Cloud three-dimensional crystals database, as copied in the data set Massive Atomic Diversity"}, "ground_state": {"method": "r²SCAN", "program": "dft", "energy_above_hull_meV_per_atom": 0, "magnetic_order": "none"}, "notes_on_the_results": {"notes": ["The remaining notes are on the crystal's structure and ground state.", "Learned potentials relaxed some other structures of this formula and put them higher, and DFT didn't calculate them, so one may still be lower."]}, "run_times": {"this_property": ["r²SCAN DFPT Raman tensors and χ⁽²⁾ with their ground state (19 atoms, 3×3×3 k-mesh, further k-points of its own for the field's response): 28 s on 16 vCPUs (Intel Xeon)."]}}